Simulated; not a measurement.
{"material": "amorphous SiO₂/largely crystalline HfO₂ with an oxide layer of 50% Al and 50% Ga", "family": "dipole layers between amorphous silica and largely crystalline hafnia", "design": {"dopant": "Ga", "codopant": "Al", "share": 50}, "added_cations_1e14_per_cm2": {"Al": 3.63, "Ga": 3.63}, "method": "Learned potentials made this structure. NEP89 quenched the two films, and PET-MAD relaxed them, and then, with every mass set to 25 u, melted the middle of the stack at 5000 K, held it at 3200 K for 4.5 ps, cooled it to 1400 K in 9 ps and then to 100 K, and relaxed it. r²SCAN at 500 eV (PAW, Γ point, dipole correction) then relaxed it for up to 12 steps, towards 0.12 eV/Å. Atoms tagged 0 stayed where the potentials put them, and those tagged 2 moved as one body. The undoped stacks' and crystalline oxides' values were calculated beforehand in the DFT code, with the same PAW files. A threshold shift is the vacuum step of a blank, which is the same stack with a layer of HfO₂, less this stack's.", "check_against_measurements": "This method missed its check: for six elements, differences between mean shifts were 0.32 V off, where 0.25 was allowed and predicting no change gives 0.44. That supports a large change's direction, and not its size. The other quantities are unchecked. Measured with Al alone, in other stacks: +40 mV for each 10¹⁴/cm² (Suarez-Segovia et al., IEEE Electron Device Letters), and +0.12 V for 0.56 nm of its oxide (Zheng et al., IEEE Transactions on Electron Devices, 2022). No measured shift was compared for Ga.", "limits": "There is no silicon channel, gate metal or fixed charge, and the layer was put at the interface by hand. The potentials have no explicit long-range electrostatics. PET-MAD's energies favour large dipoles more than r²SCAN's do, so it probably exaggerates differences between layers. The slab's free faces can set its gap. The melt's height is fixed by an assumed volume for each oxide, which the added thickness mostly repeats.", "note": "This is one small glass. Its step scatters from glass to glass by 0.6 to 1.2 V, depending on the layer, so only the mean of many is a prediction. A state's shares are as the DFT code divides it among the atoms, and another division would give other shares.", "zero_of_the_shifts": "The blank only adds HfO₂ to HfO₂, which should shift nothing, yet its vacuum step lies 0.26 ± 0.05 V from that of the stack with no layer, for an unknown cause. So the zero of these shifts is unsure by about that much, and those from the blank were mostly more negative than the measured ones.", "threshold_shift_of_all_cells_V": {"mean": 0.173, "standard_error": 0.076, "cells": 128, "mean_from_the_stack_with_no_layer": 0.437}, "r2SCAN": {"vacuum_step_hafnia_less_silica_eV": -1.532, "slab_gap_eV": 4.462, "highest_filled_state_shares": {"O": 0.95, "Si": 0.0, "Hf": 0.05, "Ga": 0.0, "Al": 0.0}, "lowest_empty_state_shares": {"O": 0.48, "Si": 0.01, "Hf": 0.41, "Ga": 0.09, "Al": 0.01}, "threshold_shift_V": 0.237, "largest_force_left_eV_per_angstrom": 0.083, "dopants": {"Al": {"effective_coordination_number": 4.32, "oxygen_bond_angstrom": 1.801, "share_of_its_oxygens_on_Si": 0.19, "share_of_its_oxygens_on_Hf": 0.81}, "Ga": {"effective_coordination_number": 3.81, "oxygen_bond_angstrom": 1.839, "share_of_its_oxygens_on_Si": 0.18, "share_of_its_oxygens_on_Hf": 0.73}}, "Si_O_Si_bridges": 44, "oxygens_on_one_Si": 8, "O_O_bonds": 0}, "structure_from_the_learned_potentials": {"cell_angstrom": [10.5, 10.5, 29.0], "elements": "O O Si O O O O Si O O O Si O O O Si O Si Si O O O O O O O Si O Si Si O O O Si O O Si O Si O Si O O O O Si O O Si O Si O O O O Si O O Si O O Si Si O O Si Si O Si Si O O O O Hf O O O O O O O O O Hf Hf O Hf Hf O O Hf O Hf O O O Hf O Hf Hf O O O O O O Hf Hf O O O Hf Hf O O Hf O Hf O O Hf O O O Hf O O O O Hf Hf O Hf O O O Hf O O O O Hf Hf Ga Ga Al O Ga O Ga O O O Al O Al O O O O O Al O", "tags": "10001001100001100100101100100110101011111001100111110011100001001111001122121112221222121112211211212121222122111212121122221221111222112111212111111111111111111111", "positions_angstrom": [[6.472, 8.967, 10.122], [10.329, 9.98, 5.649], [3.38, 1.358, 6.352], [6.757, 5.049, 8.546], [0.84, 9.229, 10.025], [6.169, 8.656, 5.848], [4.841, 9.188, 8.031], [3.673, 8.924, 12.127], [7.49, 3.377, 12.611], [3.032, 5.545, 5.423], [8.821, 7.913, 5.725], [7.364, 7.682, 6.392], [7.902, 3.769, 6.577], [8.394, 7.126, 10.199], [3.653, 1.849, 10.842], [0.332, 0.782, 6.467], [10.494, 8.426, 7.757], [4.311, 1.993, 9.333], [10.331, 9.633, 8.846], [9.469, 2.91, 8.573], [0.213, 2.387, 10.805], [4.723, 3.605, 9.173], [6.144, 5.076, 11.09], [5.412, 0.777, 9.391], [10.488, 4.592, 6.868], [1.016, 7.548, 5.458], [10.229, 3.639, 9.869], [3.54, 8.05, 6.086], [9.413, 3.357, 7.012], [6.979, 4.927, 12.511], [10.188, 2.218, 13.321], [0.295, 0.471, 8.07], [1.006, 4.476, 9.33], [10.304, 8.426, 6.127], [4.473, 7.732, 12.814], [1.853, 0.997, 6.031], [0.676, 8.889, 11.595], [6.035, 5.255, 13.716], [4.42, 1.338, 12.219], [7.602, 1.06, 14.65], [10.084, 1.366, 11.899], [9.912, 2.078, 6.145], [6.963, 6.157, 6.088], [7.055, 2.866, 10.118], [9.548, 4.847, 10.748], [3.625, 4.202, 6.19], [1.872, 6.428, 7.589], [2.895, 9.917, 15.897], [7.794, 8.392, 9.441], [3.982, 9.198, 10.535], [6.152, 4.175, 9.751], [8.127, 4.497, 17.813], [3.558, 1.579, 7.959], [3.666, 2.724, 5.5], [8.242, 5.965, 12.566], [5.151, 9.674, 9.528], [3.88, 10.419, 12.776], [4.324, 0.111, 5.885], [2.386, 6.914, 6.105], [5.187, 4.408, 6.557], [7.48, 7.823, 7.991], [9.212, 6.365, 11.343], [4.714, 9.126, 6.429], [2.556, 3.998, 7.413], [3.595, 5.166, 14.241], [2.383, 5.51, 15.278], [7.243, 2.149, 11.573], [6.006, 1.206, 11.929], [6.7, 4.818, 6.934], [1.29, 4.928, 7.825], [10.303, 7.505, 11.82], [8.822, 9.655, 9.39], [6.319, 5.766, 23.512], [1.069, 8.52, 21.752], [4.098, 3.17, 15.152], [1.061, 5.792, 21.56], [6.983, 7.165, 18.23], [9.714, 7.06, 19.434], [2.095, 7.297, 18.753], [4.573, 8.522, 21.74], [4.572, 0.547, 21.555], [6.32, 0.516, 23.508], [9.91, 2.87, 15.871], [2.817, 5.767, 23.506], [9.822, 9.64, 22.049], [8.067, 1.803, 23.145], [8.475, 9.674, 17.737], [8.068, 7.052, 23.142], [1.116, 0.732, 19.485], [4.558, 0.394, 18.66], [2.389, 7.044, 15.637], [4.569, 1.805, 23.138], [4.568, 3.27, 21.749], [6.451, 8.224, 16.575], [6.524, 4.601, 19.874], [9.819, 8.205, 23.577], [2.541, 4.629, 19.881], [8.016, 0.533, 19.344], [6.317, 8.207, 23.564], [2.15, 8.31, 17.079], [4.569, 7.057, 23.133], [7.78, 1.778, 17.575], [6.317, 2.957, 23.573], [0.821, 4.637, 17.88], [1.065, 3.268, 21.749], [9.816, 5.763, 23.512], [8.075, 8.517, 21.751], [9.794, 3.317, 17.993], [9.814, 4.387, 22.042], [9.816, 2.955, 23.569], [5.896, 10.335, 16.353], [2.729, 1.92, 19.793], [4.543, 9.076, 19.471], [2.816, 4.388, 22.042], [9.888, 9.857, 19.93], [2.822, 8.206, 23.563], [6.477, 3.303, 18.292], [9.822, 0.514, 23.521], [2.64, 3.462, 18.286], [1.142, 2.117, 17.77], [2.816, 2.956, 23.569], [2.822, 9.639, 22.038], [8.074, 0.541, 21.564], [4.57, 5.792, 21.556], [2.982, 4.464, 16.461], [1.067, 1.803, 23.141], [2.823, 0.515, 23.506], [4.562, 3.184, 18.708], [1.264, 10.119, 17.833], [6.447, 9.598, 19.938], [7.993, 5.882, 19.364], [6.319, 4.388, 22.043], [8.065, 3.263, 21.749], [1.066, 7.054, 23.141], [6.438, 1.852, 19.748], [8.529, 1.187, 11.563], [8.066, 5.791, 21.56], [0.95, 5.875, 19.487], [4.294, 8.624, 17.583], [2.734, 9.682, 20.016], [1.064, 0.545, 21.56], [10.358, 0.083, 15.339], [6.326, 9.64, 22.038], [1.624, 0.933, 16.131], [9.808, 8.623, 18.55], [9.26, 1.491, 14.788], [4.855, 6.495, 13.983], [2.087, 8.579, 12.271], [9.354, 9.164, 15.973], [0.947, 5.145, 14.634], [0.567, 3.438, 14.491], [2.04, 2.407, 14.775], [9.714, 1.788, 19.353], [5.85, 2.872, 16.207], [4.263, 0.045, 16.926], [5.326, 7.18, 15.496], [4.557, 1.723, 19.897], [3.555, 1.722, 16.608], [7.965, 8.311, 15.338], [9.736, 4.532, 19.869], [4.356, 2.417, 13.406], [0.058, 8.093, 16.9], [6.781, 1.337, 16.104], [0.143, 10.362, 12.169]]}, "structure_after_r2SCAN": {"cell_angstrom": [10.5, 10.5, 29.0], "elements": "O O Si O O O O Si O O O Si O O O Si O Si Si O O O O O O O Si O Si Si O O O Si O O Si O Si O Si O O O O Si O O Si O Si O O O O Si O O Si O O Si Si O O Si Si O Si Si O O O O Hf O O O O O O O O O Hf Hf O Hf Hf O O Hf O Hf O O O Hf O Hf Hf O O O O O O Hf Hf O O O Hf Hf O O Hf O Hf O O Hf O O O Hf O O O O Hf Hf O Hf O O O Hf O O O O Hf Hf Ga Ga Al O Ga O Ga O O O Al O Al O O O O O Al O", "tags": "10001001100001100100101100100110101011111001100111110011100001001111001122121112221222121112211211212121222122111212121122221221111222112111212111111111111111111111", "positions_angstrom": [[6.423, 8.997, 10.12], [10.329, 9.98, 5.649], [3.38, 1.358, 6.352], [6.757, 5.049, 8.546], [0.786, 9.28, 10.077], [6.169, 8.656, 5.848], [4.841, 9.188, 8.031], [3.522, 9.052, 12.128], [7.294, 3.534, 12.724], [3.032, 5.545, 5.423], [8.821, 7.913, 5.725], [7.364, 7.682, 6.392], [7.902, 3.769, 6.577], [8.308, 7.153, 10.214], [3.448, 1.948, 10.798], [0.332, 0.782, 6.467], [10.494, 8.426, 7.757], [4.241, 2.021, 9.353], [10.331, 9.633, 8.846], [9.469, 2.91, 8.573], [-0.006, 2.415, 10.884], [4.723, 3.605, 9.173], [6.024, 5.163, 11.081], [5.332, 0.803, 9.493], [10.488, 4.592, 6.868], [1.016, 7.548, 5.458], [10.161, 3.674, 9.889], [3.54, 8.05, 6.086], [9.413, 3.357, 7.012], [6.786, 5.091, 12.546], [9.783, 2.362, 13.365], [0.295, 0.471, 8.07], [0.97, 4.46, 9.33], [10.304, 8.426, 6.127], [4.32, 7.894, 12.866], [1.853, 0.997, 6.031], [0.529, 8.978, 11.642], [5.795, 5.498, 13.696], [4.115, 1.529, 12.256], [6.993, 1.335, 14.769], [9.817, 1.43, 11.982], [9.912, 2.078, 6.145], [6.963, 6.157, 6.088], [7.036, 2.961, 10.201], [9.508, 4.914, 10.765], [3.625, 4.202, 6.19], [1.872, 6.428, 7.589], [2.188, 10.229, 15.972], [7.748, 8.425, 9.438], [3.894, 9.232, 10.538], [6.112, 4.23, 9.763], [7.422, 4.868, 17.887], [3.558, 1.579, 7.959], [3.666, 2.724, 5.5], [8.12, 6.036, 12.583], [5.086, 9.692, 9.544], [3.688, 10.554, 12.749], [4.324, 0.111, 5.885], [2.386, 6.914, 6.105], [5.187, 4.408, 6.557], [7.48, 7.823, 7.991], [9.118, 6.415, 11.369], [4.714, 9.126, 6.429], [2.556, 3.998, 7.413], [3.205, 5.422, 14.317], [1.9, 5.806, 15.254], [7.047, 2.296, 11.685], [5.711, 1.523, 12.048], [6.7, 4.818, 6.934], [1.29, 4.928, 7.825], [10.181, 7.58, 11.856], [8.805, 9.664, 9.372], [5.581, 6.184, 23.591], [0.331, 8.938, 21.83], [3.448, 3.379, 15.183], [0.323, 6.211, 21.639], [6.295, 7.556, 18.343], [9.018, 7.443, 19.479], [1.398, 7.674, 18.812], [3.835, 8.94, 21.819], [3.834, 0.965, 21.634], [5.582, 0.934, 23.586], [9.274, 3.286, 15.834], [2.079, 6.186, 23.585], [9.084, 10.058, 22.128], [7.329, 2.221, 23.223], [7.771, 10.052, 17.81], [7.33, 7.47, 23.221], [0.4, 1.109, 19.552], [3.818, 0.732, 18.746], [1.806, 7.311, 15.711], [3.831, 2.223, 23.217], [3.83, 3.689, 21.828], [5.746, 8.547, 16.669], [5.804, 4.987, 19.942], [9.081, 8.623, 23.655], [1.823, 5.01, 19.951], [7.298, 0.904, 19.417], [5.579, 8.626, 23.642], [1.428, 8.616, 17.094], [3.831, 7.475, 23.212], [7.105, 2.15, 17.662], [5.579, 3.376, 23.652], [0.126, 5.022, 17.938], [0.327, 3.686, 21.828], [9.078, 6.181, 23.591], [7.337, 8.935, 21.83], [9.093, 3.696, 18.043], [9.076, 4.805, 22.121], [9.078, 3.374, 23.648], [5.208, 10.672, 16.441], [2.009, 2.304, 19.846], [3.802, 9.426, 19.55], [2.078, 4.806, 22.121], [9.158, 10.24, 20.004], [2.084, 8.625, 23.642], [5.763, 3.671, 18.361], [9.084, 0.933, 23.6], [1.932, 3.838, 18.345], [0.426, 2.49, 17.824], [2.078, 3.375, 23.648], [2.084, 10.058, 22.117], [7.336, 0.96, 21.643], [3.832, 6.21, 21.635], [2.329, 4.73, 16.465], [0.329, 2.222, 23.22], [2.085, 0.934, 23.584], [3.85, 3.563, 18.769], [0.577, 10.469, 17.918], [5.707, 9.987, 20.018], [7.293, 6.243, 19.442], [5.581, 4.807, 22.122], [7.327, 3.682, 21.828], [0.328, 7.472, 23.219], [5.707, 2.22, 19.802], [8.244, 1.219, 11.719], [7.328, 6.21, 21.639], [0.247, 6.254, 19.555], [3.602, 8.97, 17.646], [2.003, 10.066, 20.102], [0.326, 0.963, 21.639], [9.672, 0.456, 15.44], [5.588, 10.058, 22.117], [0.936, 1.264, 16.221], [9.118, 9.01, 18.608], [8.627, 1.88, 14.773], [4.565, 6.653, 14.052], [1.943, 8.705, 12.317], [8.62, 9.564, 16.039], [0.532, 5.432, 14.469], [0.006, 3.756, 14.482], [1.44, 2.685, 14.832], [9.007, 2.177, 19.414], [5.174, 3.162, 16.273], [3.567, 0.351, 17.01], [4.776, 7.3, 15.643], [3.831, 2.085, 19.948], [2.87, 2.015, 16.703], [7.245, 8.672, 15.426], [9.033, 4.918, 19.932], [3.811, 2.56, 13.457], [-0.651, 8.47, 16.941], [6.137, 1.649, 16.198], [-0.074, 10.436, 12.203]]}, "run_times": ["melt and quench of 2 cells with the learned potential PET-MAD, 64 runs (164 atoms): 2,013 to 5,082 s each on 4 vCPUs (AMD EPYC, Intel Xeon).", "r²SCAN relaxation, 128 runs (164 atoms): 107 to 628 s each on 16 vCPUs (AMD EPYC, Intel Xeon).", "HSE06 single point, 4 runs (164 atoms): 346 to 918 s each on 16 vCPUs (AMD EPYC, Intel Xeon)."]}